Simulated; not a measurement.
{"formula": "InGa3As4", "space_group": "P-43m", "property": "point defect", "of": {"defect": "interstitial Ga"}, "method": {"name": "r²SCAN+rVV10 supercell at one k-point, searched from several starting structures in PBEsol, corrected for its size, and set against HSE06's band edges", "program": "VASP 6.6.1, with our DFT code for the band edges and the permittivity, and pydefect 0.10.1 for the correction", "known_error": "This sort of defect wasn't checked systematically, but donors' levels deeper than 0.1 eV were 0.4 eV from measured ones on average, and anion vacancies' 0.6 eV; formation energies were 0.5 eV off for Schottky and Frenkel pairs, nearly all in halides, and a like calculation of neutral oxygen vacancies was 0.8 eV off."}, "notes": ["Charges from +3 to +1 were calculated, in a supercell of 48 atoms whose images lie 10.0 Å apart. There, at one mean-value k-point, away from Γ, VASP relaxed six defect structures with PBEsol, and then, with r²SCAN+rVV10, the best at each charge that the defect held. A relaxation stops, often at its first step in the second functional, once it is predicted to gain under 4 meV more in the first or 8 meV in the second, and that gain is counted. One that runs out of steps may have up to 50 meV left. The size correction (after Kumagai and Oba) uses a static permittivity of 14.3."], "caution": "Some of these results are doubtful; see the notes after them.", "values": {"host_band_gap_eV": 1.0, "stable_charges": [2, 1, 0], "further_charges_may_be_stable": true, "transition_levels": [{"charges": "+2/+1", "above_valence_band_eV": 0.06, "below_conduction_band_eV": 0.94}, {"charges": "+1/0", "above_valence_band_eV": 0.99, "below_conduction_band_eV": 0.01, "kind": "shallow donor"}], "formation_energy_with_fermi_level_at_valence_band_top_eV": {"+3": 1.99, "+2": 1.97, "+1": 2.03, "0": 3.02}, "formation_energy_with_fermi_level_in_mid_gap_eV": 2.53, "growth_for_these_energies": {"favours_the_defect": "most", "chemical_potentials_from_elements_at_0_K_eV": {"Ga": -0.16}, "in_equilibrium_with": ["the phases into which the crystal would decompose, in its place", "elemental In", "solid GaAs from the Materials Project"]}, "opposite_growth": {"chemical_potentials_from_elements_at_0_K_eV": {"Ga": -0.88}, "in_equilibrium_with": ["the phases into which the crystal would decompose, in its place", "elemental As", "solid InAs from the Materials Project"], "adds_to_formation_energy_eV": 0.72}, "unpaired_electrons": {"+2": 1, "+1": 0}}, "structure": {"cell": {"a": 5.757}, "sites": [["In", "1a", 0, 0, 0], ["Ga", "3c", 0, 0.5, 0.5], ["As", "4e", 0.2596, 0.2596, 0.2596]], "relaxed_in": "r²SCAN+rVV10", "starting_structure": "an ordered model of a disordered alloy, made by putting other elements into a structure from the Materials Project or the Crystallography Open Database and relaxing it with the learned potential PET-OMat"}, "ground_state": {"method": "r²SCAN+rVV10", "program": "our DFT code", "energy_above_hull_meV_per_atom": 20, "magnetic_order": "none"}, "notes_on_the_results": {"notes": ["Aligned by the mean electrostatic potential, HSE06's valence-band top lies 0.15 eV below r²SCAN+rVV10's, and its conduction-band bottom 0.24 eV above r²SCAN+rVV10's, whose gap is 0.61 eV with the supercell's settings. Unless it is said below, a deep level stays put while those edges move, so its depth changes by that edge's shift.", "The level (+1/0) is shallow: no supercell had that charge, and a hydrogen-like model with a calculated band mass of 0.068 free-electron masses binds it by under 0.01 eV.", "At a charge of +2, with one unpaired electron and 31% of the atoms' spin on one Ga, it has 4 As at 2.58 Å, 4 Ga at 2.96 to 2.99 Å and 2 In at 3.02 Å. At a charge of +1, it has 4 As at 2.64 Å, 4 Ga at 2.93 to 2.97 Å and 2 In at 2.99 Å.", "At a charge of +3 it or the atoms near it can rearrange, but the best such structure that was found misses being stable by 0.02 eV where it comes nearest: it has 4 As at 2.45 Å.", "These energies put the crystal 20 meV per atom above its competing phases of other formulas, which is within the functional's error, so it is taken as level with them, which narrows the chemical potentials' range or fixes them. From its element at 0 K, whatever else that would form, it costs 0.16 eV less.", "No run was made at a charge of 0, so a deeper state there isn't ruled out. No run was made at a negative charge, since the search stops where PBEsol shows no level of the defect's own for more electrons, so such a state isn't ruled out. That near the valence-band top, and at so high a charge, (+2/+1) may not lie in the gap at all, given the error of the correction for the cell's size.", "The level (+2/+1) lies inside r²SCAN's own valence band, and would leave the gap if it moved with that edge to HSE06's. Each charge's spin was chosen in PBEsol, at a k-point that splits degenerate levels, so a higher one may be the true one. Only its likeliest places were calculated, so a lower one may have been missed. Only the nearest neighbours are listed, so longer bonds may be left out.", "The remaining notes are on the crystal's structure and ground state.", "At its size, the gap in r²SCAN+rVV10 is typically 20 to 40% too narrow, by our tests, and can be under half the real one."]}, "run_times": {"this_property": ["Our DFT code, r²SCAN single point, 2 runs (8 atoms): 5 s (54 k-points) and 7 s (256 k-points) on 4 vCPUs (AMD EPYC).", "Our DFT code, r²SCAN single point with band energies, 3 runs (8 atoms): from 5 s (128 k-points, bands at 2 k-points) to 11 s (128 k-points, bands at 48 k-points) on 4 vCPUs (AMD EPYC), summing to 21 s.", "Our DFT code, HSE06 single point with band energies (8 atoms, 5×5×5 k-mesh, bands at 1 k-point): 36 s on 16 vCPUs (AMD EPYC).", "Our DFT code, r²SCAN DFPT Γ-point phonons, permittivity and Born charges with their ground state (8 atoms, 256 k-points, 256-point k-mesh for the density and further k-points of its own for the field's response): 33 s on 16 vCPUs (AMD EPYC).", "pydefect, finite-size charge corrections, 9 runs: 2 to 3 s each on 4 vCPUs (AMD EPYC), summing to 20 s.", "Its runs, timed or not, include those on the perfect crystal, and any on an element, but not those behind its hull of competing phases."]}}